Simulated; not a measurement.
{"formula": "CoTaNbO6", "space_group": "P4_2nm", "property": "magnetic ground state among collinear orders", "method": {"name": "r²SCAN+U (U = 2.3 eV on Co)", "program": "dft", "known_error": "On oxides and halides with a U in our tests, it told rightly whether a magnet has a net moment or is an antiferromagnet in 158 of 184, missed measured ordered moments by 0.3 μB on average, and gave an order to 10 of 11 that really have none. Its competing phases and elements may have used one too. Put on one zero, their energies agreed within 0.13 meV per atom in nine of ten, but about one magnetic run in fifty ended in another state."}, "notes": ["The moments are spins alone, and a site's is that within a sphere whose radius is about 0.4 of its atom's shortest bond.", "The values with spin–orbit coupling rest on a further run, with no atom moved and the spins started along c. All the others leave it out.", "In our tests on oxides, the gap in r²SCAN with a U missed measured ones by 0.5 eV on average, and was about as often too wide as too narrow."], "caution": "Some of these results are doubtful; see the notes after them.", "structure": {"cell": {"a": 4.751, "c": 9.152}, "sites": [["Co", "2a", 0, 0, 0], ["Ta", "2a", 0, 0, 0.3314], ["Nb", "2a", 0, 0, 0.6694], ["O", "4c", 0.1889, 0.1889, 0.4997], ["O", "4c", 0.2042, 0.2042, 0.1765], ["O", "4c", 0.2047, 0.2047, 0.8236]], "relaxed_in": "r²SCAN+U (U = 2.3 eV on Co)", "starting_structure": "a calculated one from the Alexandria database"}, "values": {"magnetic_order": "antiferromagnetic", "kind_of_order_is_decided_in_this_method": true, "net_moment_μB_per_formula_unit": 0.0, "site_moments_μB": {"Co": [2.62, -2.62]}, "with_spin_orbit": {"sizes_of_spin_moments_μB": {"Co": 2.62}}, "without_it_on_the_same_k_points": {"sizes_of_spin_moments_μB": {"Co": 2.62}}, "list_of_orders": [{"order": "the ground state's order (spins opposed in half of the Co–Co pairs at 4.75 Å and half at 5.68 Å)", "energy_meV_per_magnetic_atom": -2.7}, {"order": "parallel spins", "energy_meV_per_magnetic_atom": 0}, {"order": "spins opposed in all of the Co–Co pairs at 4.75 Å and half at 5.68 Å", "energy_meV_per_magnetic_atom": 0.3}, {"order": "spins opposed in none of the Co–Co pairs at 4.75 Å and half at 5.68 Å", "energy_meV_per_magnetic_atom": 0.4}]}, "ground_state": {"method": "r²SCAN+U", "program": "dft", "energy_above_hull_meV_per_atom": 12}, "notes_on_the_results": {"notes": ["By their coarse meshes of k-points, the list's energies can be several meV off.", "Spins are opposed in half of the Co–Co pairs at 4.75 Å and in half at 5.68 Å. The spins form (100) layers 2.4 Å apart, two up and two down.", "This is the lowest state found from eight collinear starts. The list's distances and energies, per Co, are from rougher runs with fewer k-points, on the structure relaxed from parallel spins. With the full k-points, and relaxed only where that promised a gain, this state lies 2.7 meV per Co below parallel spins. Relaxing this order promised next to no gain, so its structure is the one to which the parallel start relaxed. The list leaves out further states, from +0.8 up.", "The electrons with a U may settle in several states, and this is the lowest that a search found in this cell."]}}